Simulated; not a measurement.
{"series": "Crystals of M2(NEt2)2H4 (NEt2 is CC[N-]CC)", "what_changes": "the metal M, or the crystal's form", "about": "These values are gathered from the members' own records, and the series may have further members that aren't given here. A pair of members is compared in the methods that have both. The methods disagree on it if two put it in opposite orders, each by more than any stated margin, and it's otherwise too close to tell if one is within that margin. Signs are counted likewise. A percentage is null where the mean size is within the margin. Agreement between methods doesn't show that they're right.", "quantities": [{"quantity": "the static energy of sublimation, in kJ/mol", "methods_and_checks": ["Plane-wave PAW DFT in VASP 6.6.1, at 520 eV, without spin–orbit coupling. rev-vdW-DF2 relaxed the crystal, with its cell and in its starting symmetry unless a mode at Γ proved clearly unstable, and the free molecule. r²SCAN-D4, r²SCAN+rVV10 and, in all but the dearest crystals, PBE0-D4 are single points on those structures. The compound is taken to stay this crystal and to evaporate whole: melting, other crystal forms, the loss of a ligand and decomposition weren't calculated, so a value doesn't show that it can be sublimed. In a check against measurements, rev-vdW-DF2 met our marks for enthalpies and temperatures, but missed our mark for changes between like compounds. They're mostly halides, carbonyls, cyclopentadienyls and β-diketonates, with no amide or alkoxide. Some vibrations, single points and gases' shapes were redone after its first scores. On 69 measured crystals the enthalpy's mean error was 13% in rev-vdW-DF2, 13% in r²SCAN-D4, 19% in r²SCAN+rVV10 and 11% in PBE0-D4, with biases of +8%, +3%, +17% and +3%. Part of that is the measurements', as two of one compound differ by 13% on average, in the 39 that have several. In rev-vdW-DF2 the change between 92 like pairs was off by 14 kJ/mol (81% of its mean size), with the right sign in 40 of the 53 changes of 10 kJ/mol or more. On 29, the kelvins at which a measured pressure is reached were off by 8%, 12%, 8% and 12%, in that order of methods, and the pressures by a mean 1.0, 1.6, 1.0 and 1.7 powers of ten. For the 16 metal-organics, hypothetical packings included, log10 of the calculated pressure over the measured one averaged +1.2, +1.9, +0.1 and +2.4, and 9 M(acac)3's entropies of sublimation were 12 to 20% too high, which r²SCAN+rVV10's high enthalpies offset. Hypothetical packings were off by 24% in 25 enthalpies and 15% in 6 temperatures, in rev-vdW-DF2. The worst temperature, ZrBr4's, was off by -44%."], "members": [{"member": "Al2(NEt2)2H4 in P2_1/c, COD 2108351", "note": "Free Al2(NEt2)2H4 has 1 mode under 15 cm⁻¹ in size. Unless it's only a group's turning, such a mode swings too far in the harmonic model, and each may overstate the pressure two to four times.", "rev-vdW-DF2": 97.4, "r²SCAN-D4": 83.2, "r²SCAN+rVV10": 93.1, "PBE0-D4": 84.1}, {"member": "Ga2(NEt2)2H4 in P2_1/c, hypothetical, packed as its analogue in COD 2108351", "rev-vdW-DF2": 91.2, "r²SCAN-D4": 84.1, "r²SCAN+rVV10": 90.5, "PBE0-D4": 89.9}], "agreement": {"margin": 2.0, "all methods": {"on_each_member's_sign": {"agree": 2, "disagree": 0}, "on_each_pair's_order": {"agree": 0, "disagree": 1}}, "r²SCAN-D4 against rev-vdW-DF2": {"on_each_member's_sign": {"agree": 2, "disagree": 0}, "on_each_pair's_order": {"agree": 0, "disagree": 0, "too_close_to_tell": 1}, "mean_difference": -10.7, "mean_absolute_difference_as_percent_of_the_mean_size": 11.3, "mean_absolute_difference_in_changes_between_members_as_percent_of_their_mean_size": 114.5}, "r²SCAN+rVV10 against rev-vdW-DF2": {"on_each_member's_sign": {"agree": 2, "disagree": 0}, "on_each_pair's_order": {"agree": 1, "disagree": 0}, "mean_difference": -2.5, "mean_absolute_difference_as_percent_of_the_mean_size": 2.7, "mean_absolute_difference_in_changes_between_members_as_percent_of_their_mean_size": 58.1}, "PBE0-D4 against rev-vdW-DF2": {"on_each_member's_sign": {"agree": 2, "disagree": 0}, "on_each_pair's_order": {"agree": 0, "disagree": 1}, "mean_difference": -7.3, "mean_absolute_difference_as_percent_of_the_mean_size": 7.7, "mean_absolute_difference_in_changes_between_members_as_percent_of_their_mean_size": 193.5}}}]}